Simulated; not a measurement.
{"material": "amorphous SiO₂/largely crystalline HfO₂ with an oxide layer of 50% Bi and 50% Zr", "family": "dipole layers between amorphous silica and largely crystalline hafnia", "design": {"dopant": "Bi", "codopant": "Zr", "share": 50}, "added_cations_1e14_per_cm2": {"Bi": 3.63, "Zr": 3.63}, "method": "Learned potentials made this structure. NEP89 quenched the two films, and PET-MAD relaxed them, and then, with every mass set to 25 u, melted the middle of the stack at 5000 K, held it at 3200 K for 4.5 ps, cooled it to 1400 K in 9 ps and then to 100 K, and relaxed it. r²SCAN at 500 eV (PAW, Γ point, dipole correction) then relaxed it for up to 12 steps, towards 0.12 eV/Å. Atoms tagged 0 stayed where the potentials put them, and those tagged 2 moved as one body. The undoped stacks' and crystalline oxides' values were calculated beforehand in the DFT code, with the same PAW files. A threshold shift is the vacuum step of a blank, which is the same stack with a layer of HfO₂, less this stack's.", "check_against_measurements": "This method missed its check: for six elements, differences between mean shifts were 0.32 V off, where 0.25 was allowed and predicting no change gives 0.44. That supports a large change's direction, and not its size. The other quantities are unchecked. No measured shift was compared for Bi. No measured shift was compared for Zr.", "limits": "There is no silicon channel, gate metal or fixed charge, and the layer was put at the interface by hand. The potentials have no explicit long-range electrostatics. PET-MAD's energies favour large dipoles more than r²SCAN's do, so it probably exaggerates differences between layers. The slab's free faces can set its gap. The melt's height is fixed by an assumed volume for each oxide, which the added thickness mostly repeats.", "note": "This is one small glass. Its step scatters from glass to glass by 0.6 to 1.2 V, depending on the layer, so only the mean of many is a prediction. A state's shares are as the DFT code divides it among the atoms, and another division would give other shares.", "zero_of_the_shifts": "The blank only adds HfO₂ to HfO₂, which should shift nothing, yet its vacuum step lies 0.26 ± 0.05 V from that of the stack with no layer, for an unknown cause. So the zero of these shifts is unsure by about that much, and those from the blank were mostly more negative than the measured ones.", "threshold_shift_of_all_cells_V": {"mean": -0.333, "standard_error": 0.068, "cells": 127, "mean_from_the_stack_with_no_layer": -0.069}, "r2SCAN": {"vacuum_step_hafnia_less_silica_eV": -1.76, "slab_gap_eV": 3.115, "highest_filled_state_shares": {"O": 0.92, "Si": 0.01, "Hf": 0.01, "Zr": 0.02, "Bi": 0.05}, "lowest_empty_state_shares": {"O": 0.38, "Si": 0.0, "Hf": 0.08, "Zr": 0.01, "Bi": 0.53}, "threshold_shift_V": 0.794, "largest_force_left_eV_per_angstrom": 0.705, "dopants": {"Bi": {"effective_coordination_number": 3.19, "oxygen_bond_angstrom": 2.152, "share_of_its_oxygens_on_Si": 0.46, "share_of_its_oxygens_on_Hf": 0.38}, "Zr": {"effective_coordination_number": 4.73, "oxygen_bond_angstrom": 2.046, "share_of_its_oxygens_on_Si": 0.21, "share_of_its_oxygens_on_Hf": 0.68}}, "Si_O_Si_bridges": 42, "oxygens_on_one_Si": 12, "O_O_bonds": 0}, "HSE06_on_that_structure": {"vacuum_step_hafnia_less_silica_eV": -1.914, "slab_gap_eV": 4.065}, "structure_from_the_learned_potentials": {"cell_angstrom": [10.5, 10.5, 30.0], "elements": "O Si Si Si O O O Si O O O O O O O Si O O Si Si O O Si O O Si O O Si O Si O Si O Si O O O Si O O O O O Si Si O O O Si O O O O Si O O Si O O O O O Si O Si O Si Si Si O O O O Hf O O O Hf Hf O Hf O Hf Hf O O Hf O O O O Hf O O O O Hf Hf O O O Hf O O Hf O O O O Hf O Hf Hf O O Hf Hf Hf O O O O O O O O O Hf O O Hf Hf Hf Hf O O O O Hf O O O O O O Zr O O O O O O O O Zr O O Bi Zr Bi O Zr Bi Bi O", "tags": "0001010110010101001110110111000101111000000100001001010101111010110001011212121111122222121211121222222211212221121212112122121111212212112221111111111111111111111111", "positions_angstrom": [[7.743, 0.365, 5.829], [9.655, 6.299, 8.448], [7.18, 1.645, 6.704], [9.615, 7.272, 11.29], [1.966, 5.513, 6.031], [2.618, 3.902, 9.942], [10.245, 7.582, 7.663], [1.722, 8.829, 10.459], [2.842, 1.372, 10.927], [6.762, 8.245, 5.635], [7.498, 1.3, 8.282], [8.57, 0.534, 12.62], [8.402, 5.485, 7.797], [4.995, 8.911, 14.578], [0.429, 5.288, 8.37], [7.833, 9.878, 11.814], [3.124, 0.401, 7.056], [3.268, 7.054, 7.794], [9.346, 5.619, 16.635], [1.971, 4.495, 11.324], [5.015, 7.222, 12.49], [9.973, 4.476, 6.078], [3.917, 6.934, 11.349], [2.916, 5.744, 11.728], [5.882, 6.712, 7.622], [8.092, 6.24, 13.827], [8.827, 8.655, 11.551], [7.351, 10.355, 10.347], [1.796, 0.036, 7.926], [5.55, 1.588, 6.505], [4.544, 6.226, 8.38], [0.641, 7.652, 10.797], [3.195, 3.532, 8.472], [9.055, 6.572, 9.914], [8.775, 2.028, 13.266], [6.382, 9.531, 12.466], [8.494, 3.181, 12.156], [1.057, 1.199, 8.82], [6.973, 10.341, 8.831], [4.412, 6.795, 5.495], [4.245, 4.676, 7.998], [9.366, 8.758, 5.643], [4.045, 2.17, 8.581], [0.43, 4.894, 11.09], [7.913, 9.271, 6.224], [8.308, 4.665, 6.4], [7.144, 5.593, 5.596], [2.264, 9.379, 8.971], [1.961, 3.482, 12.599], [2.872, 6.86, 6.216], [5.365, 10.351, 8.473], [3.091, 8.337, 11.178], [7.734, 9.245, 7.872], [1.0, 10.129, 11.085], [6.051, 6.814, 6.01], [7.677, 2.278, 14.397], [7.751, 3.126, 6.374], [5.871, 8.272, 13.393], [10.341, 2.059, 13.777], [0.062, 8.774, 15.584], [8.909, 6.21, 15.206], [1.903, 3.441, 7.46], [9.174, 6.356, 12.562], [0.908, 4.65, 6.937], [0.203, 2.082, 11.048], [1.359, 2.578, 13.794], [0.64, 10.018, 6.954], [0.274, 8.526, 6.463], [4.538, 0.976, 7.623], [1.32, 1.119, 10.472], [1.712, 7.989, 5.825], [1.622, 3.376, 15.179], [0.932, 5.806, 18.956], [2.301, 5.818, 22.683], [10.224, 2.28, 20.338], [10.274, 2.323, 22.477], [8.963, 4.274, 20.17], [2.302, 9.319, 22.686], [7.599, 0.61, 19.084], [5.132, 5.7, 20.363], [7.03, 5.043, 13.747], [10.048, 5.931, 20.4], [1.35, 2.388, 19.102], [3.768, 9.318, 24.084], [6.432, 0.575, 22.982], [7.547, 2.326, 22.684], [5.019, 5.824, 22.5], [6.432, 7.572, 22.982], [8.869, 2.199, 18.811], [5.062, 0.572, 24.456], [6.512, 5.724, 18.866], [7.878, 4.075, 24.5], [10.034, 9.262, 20.386], [6.305, 4.023, 20.858], [0.887, 4.092, 20.905], [7.544, 9.324, 22.687], [3.263, 9.084, 19.235], [3.767, 2.317, 24.084], [9.024, 2.323, 24.064], [10.316, 7.573, 24.431], [7.876, 0.576, 24.499], [10.273, 5.822, 22.477], [3.766, 5.818, 24.082], [5.019, 9.323, 22.501], [0.963, 7.637, 20.813], [2.053, 0.455, 18.729], [2.619, 7.567, 24.5], [0.619, 0.72, 17.226], [2.62, 4.068, 24.5], [5.063, 7.569, 24.457], [1.188, 0.568, 22.965], [5.107, 1.686, 15.203], [2.054, 7.529, 18.81], [1.187, 4.068, 22.962], [6.258, 2.296, 18.772], [2.619, 0.567, 24.505], [7.613, 3.88, 18.75], [9.024, 5.822, 24.064], [5.033, 2.321, 20.407], [3.725, 0.851, 20.141], [10.318, 4.069, 24.433], [6.86, 8.085, 16.852], [10.315, 0.572, 24.432], [5.063, 4.071, 24.458], [5.834, 7.62, 20.715], [5.02, 2.325, 22.501], [9.06, 6.628, 17.934], [4.205, 4.168, 15.12], [4.841, 9.537, 20.364], [2.48, 7.264, 16.866], [2.302, 2.316, 22.686], [7.411, 7.629, 18.634], [1.187, 7.569, 22.962], [9.023, 9.322, 24.064], [3.406, 2.386, 15.917], [7.546, 5.823, 22.685], [3.825, 3.917, 20.354], [0.935, 0.461, 20.724], [7.877, 7.572, 24.499], [6.432, 4.074, 22.983], [10.272, 9.322, 22.477], [3.47, 6.231, 19.434], [6.231, 0.61, 20.866], [8.936, 0.525, 20.637], [0.418, 5.309, 16.474], [2.057, 6.618, 14.295], [2.261, 5.281, 15.728], [6.143, 9.54, 18.877], [4.671, 6.536, 9.954], [0.731, 9.154, 18.631], [5.126, 2.694, 12.512], [2.511, 1.403, 14.08], [2.979, 3.956, 17.374], [7.264, 7.636, 13.858], [7.863, 0.323, 16.945], [2.228, 4.242, 19.183], [3.363, 0.954, 17.333], [8.734, 9.348, 18.751], [9.455, 3.573, 10.409], [9.783, 9.908, 16.958], [2.088, 8.501, 15.102], [8.815, 7.517, 20.474], [5.946, 3.381, 14.164], [5.858, 9.935, 16.408], [4.094, 0.919, 12.552], [8.389, 4.35, 17.031]]}, "structure_after_r2SCAN": {"cell_angstrom": [10.5, 10.5, 30.0], "elements": "O Si Si Si O O O Si O O O O O O O Si O O Si Si O O Si O O Si O O Si O Si O Si O Si O O O Si O O O O O Si Si O O O Si O O O O Si O O Si O O O O O Si O Si O Si Si Si O O O O Hf O O O Hf Hf O Hf O Hf Hf O O Hf O O O O Hf O O O O Hf Hf O O O Hf O O Hf O O O O Hf O Hf Hf O O Hf Hf Hf O O O O O O O O O Hf O O Hf Hf Hf Hf O O O O Hf O O O O O O Zr O O O O O O O O Zr O O Bi Zr Bi O Zr Bi Bi O", "tags": "0001010110010101001110110111000101111000000100001001010101111010110001011212121111122222121211121222222211212221121212112122121111212212112221111111111111111111111111", "positions_angstrom": [[7.743, 0.365, 5.829], [9.655, 6.299, 8.448], [7.18, 1.645, 6.704], [9.682, 7.273, 11.266], [1.966, 5.513, 6.031], [2.629, 3.922, 9.933], [10.245, 7.582, 7.663], [1.758, 8.861, 10.464], [2.865, 1.41, 10.916], [6.762, 8.245, 5.635], [7.498, 1.3, 8.282], [8.793, 0.526, 12.555], [8.402, 5.485, 7.797], [5.203, 8.827, 14.703], [0.429, 5.288, 8.37], [7.944, 9.899, 11.803], [3.124, 0.401, 7.056], [3.268, 7.054, 7.794], [9.981, 5.863, 16.456], [2.018, 4.554, 11.301], [5.13, 7.328, 12.42], [9.973, 4.476, 6.078], [3.982, 7.005, 11.332], [2.976, 5.805, 11.666], [5.882, 6.712, 7.622], [8.265, 6.208, 13.842], [8.898, 8.656, 11.522], [7.33, 10.335, 10.363], [1.796, 0.036, 7.926], [5.55, 1.588, 6.505], [4.544, 6.226, 8.38], [0.7, 7.66, 10.771], [3.195, 3.532, 8.472], [9.075, 6.578, 9.913], [8.943, 1.977, 13.306], [6.574, 9.58, 12.622], [8.542, 3.169, 12.278], [1.057, 1.199, 8.82], [6.973, 10.341, 8.831], [4.412, 6.795, 5.495], [4.245, 4.676, 7.998], [9.366, 8.758, 5.643], [4.045, 2.17, 8.581], [0.471, 4.946, 11.089], [7.913, 9.271, 6.224], [8.308, 4.665, 6.4], [7.144, 5.593, 5.596], [2.264, 9.379, 8.971], [2.04, 3.589, 12.602], [2.872, 6.86, 6.216], [5.365, 10.351, 8.473], [3.142, 8.402, 11.187], [7.734, 9.245, 7.872], [1.024, 10.155, 11.081], [6.051, 6.814, 6.01], [7.819, 2.039, 14.46], [7.751, 3.126, 6.374], [6.007, 8.262, 13.425], [10.488, 2.143, 13.858], [0.693, 9.1, 15.691], [9.223, 6.348, 15.123], [1.903, 3.441, 7.46], [9.257, 6.336, 12.521], [0.908, 4.65, 6.937], [0.24, 2.126, 11.054], [1.526, 2.663, 13.818], [0.64, 10.018, 6.954], [0.274, 8.526, 6.463], [4.538, 0.976, 7.623], [1.348, 1.146, 10.473], [1.712, 7.989, 5.825], [1.899, 3.456, 15.186], [1.809, 6.12, 18.801], [3.31, 6.106, 22.594], [11.208, 2.558, 20.264], [11.284, 2.611, 22.387], [9.953, 4.528, 20.116], [3.311, 9.607, 22.597], [8.591, 0.901, 18.99], [6.072, 5.974, 20.248], [7.274, 4.956, 13.865], [11.015, 6.209, 20.328], [2.316, 2.641, 19.066], [4.777, 9.605, 23.994], [7.441, 0.862, 22.892], [8.556, 2.614, 22.595], [6.029, 6.112, 22.41], [7.441, 7.86, 22.893], [9.896, 2.455, 18.706], [6.072, 0.859, 24.367], [7.431, 5.972, 18.785], [8.887, 4.362, 24.411], [11.008, 9.556, 20.298], [7.268, 4.301, 20.786], [1.898, 4.403, 20.807], [8.554, 9.612, 22.597], [4.256, 9.366, 19.127], [4.777, 2.605, 23.994], [10.034, 2.611, 23.975], [11.326, 7.861, 24.342], [8.886, 0.864, 24.41], [11.282, 6.11, 22.387], [4.776, 6.106, 23.992], [6.028, 9.611, 22.411], [1.945, 7.925, 20.698], [3.183, 0.767, 18.762], [3.629, 7.855, 24.41], [2.104, 1.015, 16.905], [3.629, 4.356, 24.41], [6.072, 7.857, 24.367], [2.197, 0.856, 22.875], [5.146, 1.509, 14.838], [2.985, 7.831, 18.693], [2.197, 4.356, 22.872], [7.273, 2.578, 18.72], [3.628, 0.855, 24.415], [8.573, 4.156, 18.71], [10.034, 6.11, 23.975], [6.023, 2.587, 20.315], [4.709, 1.08, 20.259], [11.327, 4.357, 24.343], [7.649, 8.338, 16.794], [11.324, 0.86, 24.343], [6.072, 4.359, 24.368], [6.834, 7.926, 20.533], [6.03, 2.612, 22.411], [9.806, 6.815, 17.805], [4.498, 4.018, 14.91], [5.851, 9.821, 20.25], [3.257, 7.494, 16.771], [3.312, 2.604, 22.596], [8.325, 7.915, 18.537], [2.196, 7.857, 22.872], [10.033, 9.61, 23.975], [3.655, 2.264, 15.899], [8.556, 6.111, 22.595], [4.851, 4.174, 20.081], [1.935, 0.751, 20.695], [8.887, 7.86, 24.409], [7.441, 4.361, 22.893], [11.282, 9.61, 22.387], [4.368, 6.52, 19.354], [7.251, 0.867, 20.775], [9.93, 0.804, 20.549], [1.043, 5.758, 16.156], [2.921, 6.78, 14.187], [2.851, 5.325, 15.522], [7.014, 9.999, 18.645], [4.717, 6.589, 9.938], [1.712, 9.6, 18.552], [5.349, 2.641, 12.291], [2.616, 1.436, 13.964], [3.501, 4.194, 17.197], [7.357, 7.544, 13.869], [8.881, 0.629, 16.863], [3.151, 4.571, 19.066], [4.527, 1.524, 17.552], [9.686, 9.609, 18.656], [9.461, 3.615, 10.498], [10.888, 10.421, 16.915], [2.899, 8.652, 15.011], [9.802, 7.791, 20.379], [6.16, 3.248, 13.972], [6.929, 10.224, 16.238], [4.199, 0.926, 12.503], [9.256, 4.482, 16.942]]}, "run_times": ["melt and quench of 2 cells with the learned potential PET-MAD, 64 runs (166 atoms): 2,964 to 5,564 s each on 4 vCPUs (AMD EPYC).", "r²SCAN relaxation, 128 runs (166 atoms): 110 to 725 s each on 16 vCPUs (AMD EPYC, Intel Xeon).", "HSE06 single point, 4 runs (166 atoms): 494 to 808 s each on 16 vCPUs (AMD EPYC, Intel Xeon)."]}